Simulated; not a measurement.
{"formula": "VRh4Ge2", "space_group": "R-3m", "property": "orbital make-up of the electronic states", "method": {"name": "r²SCAN, with Löwdin's projections of the states", "program": "our DFT code", "known_error": "In our tests on 61 crystals, our DFT code and VASP agreed within 0.05 eV on a centre and 1 point on a share nine times in ten, but another choice of orbitals often changes a share by 10 to 60% of itself, and typically moves a centre by 0.1 eV, or by 0.3 for an early metal's d and 0.7 for a metal's p."}, "notes": ["Our DFT code projects the states on free atoms' orbitals, made orthogonal by Löwdin's method, and our own script averages over energy, so counts and shares are approximate.", "A shell's centre is the mean energy of the middle 80% of its filled states, over all its element's atoms, and its marks are the means around their 10% and 90% points. Its count includes its share of the bonds, so a formally empty shell has one too.", "Energies are from the Fermi level, and states are counted down to −12 eV, or −17 for V 3d, Ge 4s and Ge 4p. A shell may have gaps between its marks, so its centre is a mean and needn't be a level. Weight in a distant band can pull a mark far out, and the centre too.", "Densities of states are of both spins, and are converged to about 5%, except beside narrow peaks and in dips. Those at the Fermi level are averaged over about 0.1 eV, so beside a steep edge they take in its tail.", "The rest of the states lies in shells that aren't named, such as most elements' outer s, or in no orbital, as between the atoms. Most metals' empty p shells aren't projected on, so their neighbours' counts and shares take in part of that weight.", "The remaining notes are on the crystal's structure and ground state.", "r²SCAN can give a metal moments that are too large, or that the real one lacks, and can choose the wrong order."], "values": {"filled_shells": {"V 3d": {"electrons_per_atom": 3.7, "centre_eV": -2.61, "lower_mark_eV": -5.5, "upper_mark_eV": -0.3}, "Rh 4d": {"electrons_per_atom": 8.4, "centre_eV": -3.16, "lower_mark_eV": -5.5, "upper_mark_eV": -1.3}, "Ge 4s": {"electrons_per_atom": 1.4, "centre_eV": -9.9, "lower_mark_eV": -10.9, "upper_mark_eV": -3.9}, "Ge 4p": {"electrons_per_atom": 2.8, "centre_eV": -4.62, "lower_mark_eV": -6.3, "upper_mark_eV": -1.7}}, "states_at_the_fermi_level_per_eV_per_atom": 0.26, "mean_states_per_eV_per_atom_in_ranges_from_the_fermi_level": {"−1.5 to 0 eV": 0.59, "−0.3 to 0 eV": 0.46, "0 to 0.3 eV": 0.53, "0 to 1.5 eV": 0.8}, "shares_at_the_fermi_level_percent": {"Rh 4d": 60, "V 3d": 27, "Ge 4p": 9, "Ge 4s": 1, "the rest": 3}, "states_at_the_fermi_level_per_eV_per_atom_of_its_element": {"V 3d": 0.49, "Rh 4d": 0.27, "Ge 4s": 0.006, "Ge 4p": 0.077}}, "structure": {"cell": {"a": 4.168, "c": 20.425}, "sites": [["V", "3a", 0, 0, 0], ["Rh", "6c", 0, 0, 0.124], ["Rh", "6c", 0, 0, 0.3739], ["Ge", "6c", 0, 0, 0.2455]], "relaxed_in": "r²SCAN", "starting_structure": "a calculated one from the Alexandria database"}, "ground_state": {"method": "r²SCAN", "program": "our DFT code", "energy_above_hull_meV_per_atom": 36, "magnetic_order": "antiferromagnetic"}, "notes_on_the_results": {"notes": ["Within 1.5 eV of the Fermi level the density of states, per eV and atom and averaged over about 0.1 eV, is highest (1.08) at +0.80 eV. Within 1.5 eV of the Fermi level it is lowest (0.25) at −0.05 eV."]}, "run_times": {"this_property": ["Our DFT code, r²SCAN single point with density of states, 2 runs (14 atoms, 2,601-point k-mesh for the density of states, spin-polarised): 4.0 min (405 k-points) and 5.8 min (1,568 k-points) on 16 vCPUs (AMD EPYC)."]}}